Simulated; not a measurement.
{"material": "amorphous Si₆₆La₃₄ oxide", "family": "silicate glasses and oxynitrides", "design": {"base": "Si", "second": "La", "second_percent": 34, "third": null, "third_percent": 0, "fourth": null, "fourth_percent": 0, "nitrogen": 0}, "nominal_atomic_percent": {"La": 12.01, "O": 64.66, "Si": 23.32}, "method": "One cell of this glass, which learned potentials quenched from the melt and DFT then relaxed. One cell's values scatter about the glass's. Springs kept the hot anions from pairing. So fast a quench leaves more disorder than a real glass has, and the composition may really crystallise or unmix. VASP then calculated the cells in r²SCAN+rVV10 at one k-point, without spin. A learned potential proposes how the ions follow a strain or a field, and directions in which it slides are pinned. That can leave one cell's modulus a fifth too high. The moduli are Voigt's averages, an upper bound. Neighbours are counted within 1.32 times the cation's usual distance to its three nearest anions, and their means are over the cations. The mean bond length averages each kind of bond's median. The formation energy is from the elements' crystals and molecules, with no correction. The electrons' responses are plain r²SCAN's. The spectrum is of independent electrons on a finer mesh, with the empty bands raised by HSE06's shift. Tauc's line is fitted where α is 30,000 to 200,000 per cm, and no gap is given where it ends well below the cells' lowest transitions. The index is at 633 nm, from ε∞ in a finite field, with that spectrum's dispersion.", "check_against_measurements": {"summary": "Against measurements on dense films and bulk glasses of oxides and oxynitrides, this method's mean error, and its root-mean-square error in a change, were: density 1% low and 5% (45 cases); Young's modulus 18% low and 21% (29 cases); index 1% high and 3% (34 cases); dielectric constant κ 3% low and 37% (76 cases); Tauc gap 13% low and 23% (31 cases, and 1 with no value). Over amorphous materials of all sorts, they were 1% high and 2% for 50 bond lengths, and 1% high and 13% for 53 coordination numbers. No formation energy or thermal conductivity was compared.", "properties": {"density": {"bar": "met", "least_change_taken_as_resolved": "12%"}, "Young's modulus": {"bar": "missed, with an error in a change of 21% (23% among films), against a bar of 11% and 64% for predicting no change", "least_change_taken_as_resolved": "26%"}, "refractive index": {"bar": "missed, with an error in a change of 4.1% among films, against a bar of 3.5% and 19% for predicting no change", "least_change_taken_as_resolved": "7%"}, "dielectric constant κ": {"bar": "missed, with an error in a change of 37% (45% among films), against a bar of 15% and 90% for predicting no change", "least_change_taken_as_resolved": "57%"}, "Tauc gap": {"bar": "missed, with an error in a change of 23%, against a bar of 9% and 39% for predicting no change", "least_change_taken_as_resolved": "26%"}, "mean bond length": {"bar": "missed, with an error in a change of 2.7% among films, against a bar of 2% and 22% for predicting no change", "least_change_taken_as_resolved": "4%"}, "mean coordination number": {"bar": "missed, with an error in a change of 13% (15% among films), against a bar of 10% and 69% for predicting no change", "least_change_taken_as_resolved": "17%"}}}, "known_limit": "In the comparison with measurements, five of nine films with much La or Zr had a calculated κ of 1.6 to 1.8 times the measured one, though two of LaLuO₃ had a third too little. So a rise in κ that comes from adding either may not be real.", "atoms_in_the_cell": {"La": 12, "O": 64, "Si": 23}, "density_g_per_cm3": 3.559, "youngs_modulus_gpa": 59.587, "mean_coordination": 4.857, "mean_bond_length_angstrom": 2.03, "formation_energy_ev_per_atom": -3.251, "static_dielectric_constant": 8.459, "refractive_index": 1.644, "tauc_gap_ev": 6.502, "bulk_modulus_gpa": 49.383, "shear_modulus_gpa": 22.938, "electronic_dielectric_constant": 2.662, "hse06_gap_between_levels_at_gamma_ev": 5.649, "failures": [], "structure_from_the_learned_potential": {"cubic_cell_side_angstrom": 11.56, "positions_angstrom": {"La": [[6.407, 6.784, 0.001], [10.828, 6.601, 10.513], [5.052, 0.273, 4.087], [6.357, 3.3, 5.548], [11.436, 3.209, 1.56], [3.92, 8.577, 1.95], [4.129, 3.712, 10.362], [8.008, 9.224, 8.735], [9.216, 0.272, 0.308], [2.61, 0.353, 0.412], [9.044, 5.819, 2.832], [0.432, 9.936, 9.745]], "O": [[5.759, 2.97, 0.828], [11.34, 5.802, 1.279], [2.183, 10.214, 2.106], [3.321, 8.34, 8.749], [7.299, 1.24, 5.109], [7.145, 5.083, 7.369], [7.053, 0.797, 0.121], [10.134, 1.011, 2.288], [9.681, 8.643, 5.906], [2.96, 1.056, 4.334], [4.039, 7.376, 11.201], [0.312, 7.265, 6.312], [10.678, 2.063, 11.144], [0.493, 8.304, 1.436], [8.842, 7.055, 0.594], [8.716, 9.574, 1.589], [5.789, 3.502, 3.407], [0.27, 6.835, 3.645], [11.499, 0.488, 7.832], [4.637, 5.17, 1.395], [1.849, 5.517, 5.253], [4.395, 8.16, 6.359], [0.264, 10.78, 0.412], [7.632, 6.86, 9.276], [1.479, 1.597, 2.194], [2.281, 1.621, 7.223], [8.012, 8.427, 3.807], [9.717, 2.237, 8.71], [9.566, 6.182, 6.86], [10.532, 4.457, 10.063], [9.624, 11.183, 9.398], [4.912, 1.594, 6.329], [4.749, 0.553, 1.632], [0.255, 0.723, 4.384], [3.034, 4.348, 3.201], [2.726, 9.649, 10.989], [7.501, 9.0, 10.944], [2.358, 4.115, 0.583], [7.109, 5.14, 1.66], [0.709, 2.731, 9.07], [1.373, 7.597, 10.247], [6.119, 4.877, 9.959], [7.933, 5.2, 4.953], [10.093, 8.963, 10.917], [4.089, 3.272, 8.211], [2.221, 8.174, 4.87], [4.494, 1.481, 10.835], [6.903, 10.773, 3.083], [9.445, 11.258, 4.535], [7.428, 7.524, 6.242], [1.773, 0.385, 9.614], [6.313, 8.429, 1.796], [5.166, 6.569, 8.26], [8.9, 0.406, 7.02], [11.166, 10.21, 2.938], [9.789, 3.902, 2.746], [10.48, 8.167, 8.388], [4.331, 7.195, 3.753], [1.204, 3.071, 4.387], [5.845, 9.139, 8.376], [7.53, 10.154, 5.865], [4.262, 9.69, 4.177], [3.496, 3.592, 5.718], [2.297, 6.475, 1.875]], "Si": [[9.912, 0.7, 8.224], [4.709, 8.113, 7.93], [3.664, 2.428, 6.91], [0.645, 9.913, 1.744], [3.036, 4.99, 1.735], [6.529, 5.819, 8.719], [5.601, 1.339, 0.491], [8.05, 5.987, 6.32], [0.705, 6.838, 2.059], [3.88, 8.269, 4.849], [8.272, 0.069, 5.553], [8.812, 8.635, 0.256], [2.399, 4.125, 4.664], [10.626, 0.08, 3.506], [1.196, 6.959, 5.012], [5.885, 4.145, 1.956], [1.555, 1.526, 3.826], [1.252, 1.326, 8.424], [7.368, 9.376, 2.576], [10.781, 2.92, 9.767], [8.14, 8.729, 5.38], [10.43, 7.573, 6.903], [2.92, 8.175, 10.333]]}}, "structure_relaxed_by_dft": {"cubic_cell_side_angstrom": 11.589, "positions_angstrom": {"La": [[6.427, 6.796, 0.007], [10.85, 6.621, 10.54], [5.065, 0.277, 4.123], [6.401, 3.333, 5.561], [11.475, 3.204, 1.581], [3.931, 8.608, 1.979], [4.156, 3.712, 10.39], [8.016, 9.258, 8.757], [9.251, 0.283, 0.302], [2.625, 0.337, 0.4], [9.062, 5.835, 2.834], [0.43, 9.955, 9.778]], "O": [[5.767, 2.955, 0.856], [11.379, 5.796, 1.261], [2.174, 10.221, 2.112], [3.353, 8.357, 8.807], [7.319, 1.247, 5.151], [7.171, 5.114, 7.385], [7.072, 0.777, 0.129], [10.175, 1.003, 2.284], [9.687, 8.696, 5.964], [2.971, 1.071, 4.352], [4.06, 7.411, 11.265], [0.301, 7.311, 6.29], [10.699, 2.097, 11.177], [0.484, 8.313, 1.423], [8.865, 7.089, 0.616], [8.722, 9.617, 1.586], [5.81, 3.524, 3.425], [0.248, 6.853, 3.627], [11.531, 0.488, 7.852], [4.665, 5.182, 1.41], [1.815, 5.525, 5.236], [4.354, 8.157, 6.39], [0.253, 10.796, 0.411], [7.665, 6.889, 9.301], [1.501, 1.584, 2.179], [2.291, 1.614, 7.247], [8.065, 8.444, 3.821], [9.742, 2.238, 8.731], [9.586, 6.227, 6.878], [10.559, 4.485, 10.058], [9.656, 11.215, 9.433], [4.927, 1.647, 6.335], [4.763, 0.515, 1.641], [0.273, 0.698, 4.369], [3.033, 4.356, 3.202], [2.729, 9.678, 11.035], [7.506, 9.016, 10.97], [2.394, 4.124, 0.575], [7.145, 5.132, 1.646], [0.705, 2.727, 9.095], [1.386, 7.614, 10.291], [6.144, 4.899, 9.982], [7.963, 5.242, 4.961], [10.104, 8.997, 10.938], [4.061, 3.294, 8.237], [2.228, 8.173, 4.82], [4.505, 1.48, 10.881], [6.904, 10.772, 3.133], [9.465, 11.299, 4.541], [7.434, 7.558, 6.257], [1.77, 0.381, 9.646], [6.337, 8.438, 1.814], [5.2, 6.599, 8.281], [8.944, 0.371, 7.039], [11.174, 10.215, 2.935], [9.859, 3.933, 2.783], [10.536, 8.188, 8.423], [4.378, 7.22, 3.774], [1.191, 3.068, 4.35], [5.864, 9.177, 8.355], [7.538, 10.189, 5.872], [4.26, 9.717, 4.209], [3.455, 3.608, 5.736], [2.306, 6.487, 1.888]], "Si": [[9.943, 0.699, 8.246], [4.72, 8.136, 7.953], [3.659, 2.452, 6.924], [0.633, 9.922, 1.743], [3.059, 5.004, 1.738], [6.56, 5.846, 8.744], [5.617, 1.322, 0.505], [8.068, 6.028, 6.336], [0.706, 6.847, 2.044], [3.888, 8.285, 4.868], [8.297, 0.066, 5.57], [8.825, 8.668, 0.254], [2.377, 4.131, 4.659], [10.653, 0.065, 3.508], [1.183, 6.978, 4.993], [5.909, 4.147, 1.96], [1.566, 1.516, 3.816], [1.257, 1.324, 8.448], [7.393, 9.392, 2.593], [10.804, 2.94, 9.784], [8.156, 8.763, 5.399], [10.465, 7.613, 6.927], [2.932, 8.199, 10.385]]}}, "run_times": ["melt and quench on the learned potential PET-MAD-S 1.6, 3 runs (99 atoms): 3,609 to 3,661 s each on 4 vCPUs (Intel Xeon).", "r²SCAN+rVV10 relaxation in VASP, 6 runs (99 to 102 atoms): 369 to 3,489 s each on 16 vCPUs (AMD EPYC, Intel Xeon).", "r²SCAN response to a field in VASP, 4 runs (99 to 102 atoms): 1,218 to 2,830 s each on 16 vCPUs (AMD EPYC, Intel Xeon).", "r²SCAN response to a field in VASP (again, by damped steps, as the Born charges had missed their sum rule), 2 runs (99 atoms): 2,018 to 2,882 s each on 16 vCPUs (AMD EPYC).", "r²SCAN+rVV10 force constants in VASP, 4 runs (99 to 102 atoms): 503 to 2,065 s each on 16 vCPUs (AMD EPYC, Intel Xeon).", "r²SCAN+rVV10 elastic constants in VASP, 6 runs (99 to 102 atoms): 940 to 2,264 s each on 16 vCPUs (AMD EPYC, Intel Xeon).", "HSE06 levels in VASP, 4 runs (99 to 102 atoms): 183 to 372 s each on 16 vCPUs (AMD EPYC, Intel Xeon).", "r²SCAN optical spectrum in VASP, 4 runs (99 to 102 atoms): 599 to 1,083 s each on 16 vCPUs (AMD EPYC, Intel Xeon).", "melt and quench on the learned potential PET-MAD-S 1.6 (with VASP's single points, to correct its pressure), 3 runs (99 to 102 atoms): 5,631 to 5,683 s each on 4 vCPUs (AMD EPYC)."]}